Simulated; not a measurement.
{"formula": "MnCo", "space_group": "R-3m", "property": "plasma frequency and Fermi velocity", "method": {"name": "r²SCAN", "program": "The DFT code and BoltzTraP2 26.3.1", "known_error": "In our tests on 28 metals, its plasma frequencies missed the measured ones by 13% in the median and were mostly too high, most of all in the magnets Fe and FeSn, at 1.7 and 2.6 times the measured."}, "notes": ["BoltzTraP2 interpolated the bands from 564 irreducible k-points. The sums over the Fermi surface are at 300 K, without spin–orbit coupling. The plasma frequency is Drude's, unscreened. All electrons are taken to have one mean free path λ, which isn't calculated. Correlations that make electrons heavier are left out.", "These are the figures of the magnetic order that is given, and can change much with that order.", "The remaining notes are on the crystal's structure and ground state.", "r²SCAN puts the magnetic metals Cr, Fe and Co too low in energy beside many of their compounds, so one that has been made can seem unstable, most of all where that element is among its competing phases.", "r²SCAN can give a metal moments that are too large, or that the real one lacks, and can choose the wrong order.", "r²SCAN's large moments on Mn made several metals' volumes over 5% too large in our tests."], "caution": "The crystal's structure or ground state is in some doubt; see the notes after the results.", "values": {"plasma_frequency_eV": 4.15, "rms_fermi_velocity_1e5_m_per_s": 3.2, "resistivity_times_mean_free_path_1e-16_ohm_m2": 10.7, "lowest_plasma_frequency_eV": 1.91, "highest_plasma_frequency_eV": 4.9, "resistivity_times_mean_free_path_along_best_axis_1e-16_ohm_m2": 7.77, "resistivity_times_mean_free_path_along_worst_axis_1e-16_ohm_m2": 42.9}, "structure": {"cell": {"a": 2.701, "c": 24.039}, "sites": [["Mn", "6c", 0, 0, 0.1225], ["Co", "6c", 0, 0, 0.3731]], "relaxed_in": "r²SCAN", "starting_structure": "a calculated one from the Alexandria database"}, "ground_state": {"method": "r²SCAN", "program": "dft", "energy_above_hull_meV_per_atom": 267, "magnetic_order": "antiferromagnetic"}, "notes_on_the_results": {"notes": ["The plasma frequency is 4.90 eV in the ab plane and 1.91 along c, with a root mean square of 4.15. On their own k-mesh, these sums have 0.81 states per eV and atom at the Fermi level.", "The resistivity times λ is 7.77 × 10⁻¹⁶ Ω m² in the ab plane and 42.9 along c, with a harmonic mean of 10.7.", "The remaining notes are on the crystal's structure and ground state.", "Another structure of this formula, one from the Materials Project in space group Pm-3m, lies 197 meV per atom below the crystal."]}, "run_times": {"this_property": ["r²SCAN single point with band energies, 5 runs (8 atoms, 841 k-points, spin-polarised): from 17 s (bands at 80 k-points) to 30 s (bands at 320 k-points) on 16 vCPUs (Intel Xeon), summing to 2.0 min.", "BoltzTraP2, band interpolation and Boltzmann transport, 3 runs (8 atoms, 18 bands): from 10 s (80 irreducible k-points) to 11 s (564 irreducible k-points) on 4 vCPUs (Intel Xeon), summing to 31 s.", "Together these used 35 vCPU-minutes."]}}